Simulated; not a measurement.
{"formula": "Cu4SnGe", "space_group": "Cmcm", "property": "electric field gradients and quadrupole couplings", "method": {"name": "r²SCAN", "program": "dft", "known_error": "In our tests on 74 crystals, 83 quadrupole couplings of various elements lay typically 10% from the measured ones, and within 25% four times in five, though small ones can be far off."}, "notes": ["The gradients are for atoms at rest. Vzz is the tensor's principal value of largest size. A coupling is the size of eQVzz/h, for the isotope's tabulated quadrupole moment Q (Stone, IAEA, INDC(NDS)-0833, 2021). A site's number counts its element's sites in the structure's order.", "Spin–orbit coupling is left out, which can move the gradients at and beside Sn. In our tests it moved some heavy elements' by next to nothing, and Bi's in Bi₂Se₃ by over half.", "The remaining notes are on the crystal's structure and ground state.", "r²SCAN puts grey tin, the reference for Sn, about 0.1 eV per atom too far below white tin, the metal (against the real difference in Mehl et al., arXiv:2010.07168). So a metal's formation energy can be about 0.1 eV too high for each Sn atom, as our fit to measured intermetallics also finds, with a wide scatter. That changes its energy above the hull only where elemental Sn is a competing phase."], "caution": "Some of these results are doubtful; see the notes after them.", "structure": {"cell": {"a": 3.79, "b": 17.827, "c": 5.113}, "sites": [["Cu", "4a", 0, 0, 0], ["Cu", "4c", 0, 0.4264, 0.25], ["Cu", "8f", 0, 0.1423, 0.5001], ["Sn", "4c", 0, 0.2728, 0.25], ["Ge", "4c", 0, 0.5722, 0.25]], "relaxed_in": "r²SCAN", "starting_structure": "a calculated one from the Alexandria database"}, "values": {"sites": {"Cu1": {"Vzz_1e21_V_per_m2": -2.5, "asymmetry": 0.14, "Vzz_axis": "at 44° to its shortest bond (to Cu)", "isotope": "63Cu", "quadrupole_coupling_size_MHz": 13.3, "highest_NQR_line_MHz": 6.67}, "Cu2": {"Vzz_1e21_V_per_m2": -2.74, "asymmetry": 0.28, "Vzz_axis": "along a", "isotope": "63Cu", "quadrupole_coupling_size_MHz": 14.6, "highest_NQR_line_MHz": 7.37}, "Cu3": {"Vzz_1e21_V_per_m2": -2.18, "asymmetry": 0.02, "Vzz_axis": "at 66° to its shortest bond (to Cu)", "isotope": "63Cu", "quadrupole_coupling_size_MHz": 11.6, "highest_NQR_line_MHz": 5.79}, "Sn": {"Vzz_1e21_V_per_m2": -14.8, "asymmetry": 0.12}, "Ge": {"Vzz_1e21_V_per_m2": 4.06, "asymmetry": 0.34, "isotope": "73Ge", "quadrupole_coupling_size_MHz": 19.3, "highest_NQR_line_MHz": 3.18}}}, "ground_state": {"method": "r²SCAN", "program": "dft", "energy_above_hull_meV_per_atom": 34, "magnetic_order": "none"}, "notes_on_the_results": {"notes": ["By Löwdin's projections, Cu1's d orbitals hold 9.75 electrons, and dxy + dx²−y² − (dxz + dyz)/2 − dz² is −0.04, with z along the axis of Vzz; Cu2's d orbitals hold 9.74 electrons, and dxy + dx²−y² − (dxz + dyz)/2 − dz² is −0.05, with z along the axis of Vzz; Cu3's d orbitals hold 9.74 electrons, and dxy + dx²−y² − (dxz + dyz)/2 − dz² is −0.02, with z along the axis of Vzz. These counts move charge from anions to cations, so they compare only between sites with like neighbours, and to about 0.03 electron. A positive imbalance makes Vzz more positive, but uneven p orbitals, which aren't counted, often outweigh it.", "At Sn and Ge, a coarser mesh of k-points may change the gradient by up to a quarter, or by 0.04 × 10²¹ V/m² where it is small."]}, "run_times": {"this_property": ["r²SCAN single point with electric field gradients, 2 runs (12 atoms): 13 s (560 k-points) and 20 s (1,188 k-points) on 16 vCPUs (AMD EPYC).", "r²SCAN single point (12 atoms, 560 k-points): 25 s on 16 vCPUs (AMD EPYC).", "Together these used 15 vCPU-minutes."]}}